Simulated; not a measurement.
{"formula": "ZnNi2O4", "space_group": "I4_1/a", "property": "relaxed structure and formation energy", "method": {"name": "r²SCAN+U (U = 2.4 eV on Ni)", "program": "dft", "known_error": "On oxides and halides with a U in our tests, it missed measured formation enthalpies by 0.03 eV per atom and volumes by 1% on average. Its competing phases and elements may have used any of our builds. Put on one zero, their energies agreed within 0.13 meV per atom in nine of ten, but about one magnetic run in fifty ended in another state."}, "notes": ["A learned potential took the relaxation's first steps, and DFT finished it. No distortion of lower symmetry was looked for, except any that an order of spins or orbitals brings, so the crystal may be unstable against one.", "The hull is built from a list of measured and predicted phases of these elements, in the same method. Most of those were relaxed by a learned potential and then loosely by DFT, which in a few left the potential's cell as it was.", "The energies of the metals with a U, and of O₂, F₂ and Cl₂, each have a shift that is fitted to measured formation enthalpies.", "The formation energy is relative to hcp Zn, Ni's fitted energy and O₂'s fitted energy.", "The relaxed crystal is itself among the listed phases, one from the Materials Project.", "In our tests on oxides, the gap in r²SCAN with a U missed measured ones by 0.5 eV on average, and was about as often too wide as too narrow.", "r²SCAN+U can choose the wrong magnetic order, or give one to a crystal that really has none."], "caution": "Some of these results are doubtful; see the notes after them.", "values": {"formation_energy_eV_per_atom": -1.222, "energy_above_hull_meV_per_atom": 0, "band_gap_eV": 0.19, "gap_is_direct": false, "least_direct_gap_eV": 0.59, "density_g_per_cm3": 5.95, "volume_Å3_per_atom": 9.83, "magnetic_order": "ferromagnetic", "kind_of_order_is_decided_in_this_method": true, "net_moment_μB_per_formula_unit": 2.0, "dimensions_of_bonding": 3, "is_polar": false, "nearest_neighbours_Å": {"Ni–O": 1.89, "Zn–O": 1.95}, "neighbours": {"Zn": "4 O at 1.95 Å [ZnO₄ tetrahedron]", "Ni": "6 O (2 at 1.89, 2 at 1.90 and 2 at 2.08 Å) [NiO₆ octahedron, uneven bonds, angles 81 to 99°]", "O": "3 Ni (1 at 1.89, 1 at 1.90 and 1 at 2.08 Å) and 1 Zn at 1.95 Å"}, "shortest_distances_of_other_pairs_Å": {"Ni–Ni": 2.88, "Zn–Ni": 3.34, "Zn–Zn": 3.55}, "lowest_mixture_of_other_formulas": [{"formula": "Ni7O8", "space_group": "Fm-3m", "share_of_atoms": 0.612, "formation_energy_eV_per_atom": -1.166, "structure_is_from": "our own calculations"}, {"formula": "ZnO", "space_group": "P6_3mc", "share_of_atoms": 0.286, "formation_energy_eV_per_atom": -1.71, "structure_is_from": "the Materials Project"}, {"formula": "O2", "share_of_atoms": 0.102}], "energy_above_that_mixture_meV_per_atom": -20}, "structure": {"origin_choice": 2, "cell": {"a": 5.861, "c": 8.013}, "sites": [["Zn", "4a", 0, 0.25, 0.125], ["Ni", "8d", 0, 0, 0.5], ["O", "16f", 0.0225, 0.0224, 0.7356]], "relaxed_in": "r²SCAN+U (U = 2.4 eV on Ni)", "before_relaxation": {"source": "a calculated one from the Materials Project", "space_group": "P-1", "cell": {"a": 5.831, "b": 5.84, "c": 5.881, "alpha": 119.55, "beta": 119.6, "gamma": 90.05}, "sites": [["Zn", "2i", 0.3791, 0.6207, 0.7467], ["Ni", "1a", 0, 0, 0], ["Ni", "1b", 0, 0, 0.5], ["Ni", "1c", 0, 0.5, 0], ["Ni", "1f", 0.5, 0, 0.5], ["O", "2i", 0.207, 0.2348, 0.9686], ["O", "2i", 0.2329, 0.7359, 0.0091], ["O", "2i", 0.2451, 0.209, 0.4551], ["O", "2i", 0.2466, 0.7765, 0.489]]}}, "notes_on_the_results": {"notes": ["The crystal's relaxation began in space group P-1 with 14 atoms in the primitive cell, and ended within 0.03 Å of the higher symmetry of space group I4_1/a.", "Through its 4 O, Zn shares corners with 12 Ni. Through its 6 O, Ni shares edges with 6 Ni, and corners with 6 Zn.", "Another structure of this formula, one from the Materials Project in space group I4_1/amd, lies 3 meV per atom above the crystal, which counts as a tie, and has nearly the same volume.", "Occupations of the d shells' natural orbitals, out of 1 for each spin, with U = 2.4 eV on Ni: Ni, majority 1.00 × 2, 0.99, 0.98, 0.62 and minority 1.00 × 3, 0.34, 0.23.", "The electrons with a U may settle in several states, and this is the lowest that a search found in this cell.", "The band gap is indirect, from Γ to a point near k = (0.69, 0.23, 0.01). Both edges of the gap belong to the majority spin. The least direct gap within one spin lies at a point near k = (0.28, 0.71, 0). Here k is in the reciprocal axes of the conventional cell."]}, "run_times": {"relaxation_and_ground_state": ["The learned potential PET-OMat, first guess at the structure, which DFT may not use (14 atoms): 10 s on 4 vCPUs (Intel Xeon).", "r²SCAN+U single point, 7 runs (14 atoms): from 13 s (5×5×5 k-mesh, light settings) to 29 s (4×4×4 k-mesh, spin-polarised) on 4 vCPUs (AMD EPYC), summing to 2.5 min.", "r²SCAN+U single point, 12 runs (spin-polarised): from 9 s (14 atoms, 5×5×5 k-mesh, light settings) to 39 s (28 atoms, 72 k-points, light settings) on 16 vCPUs (AMD EPYC), summing to 4.5 min.", "r²SCAN+U search for the lowest filling of the orbitals, 3 runs (14 atoms, 3×3×3 k-mesh, spin-polarised, light settings): 21 to 55 s each on 4 vCPUs (AMD EPYC), summing to 1.7 min.", "r²SCAN+U relaxation, 5 runs (14 atoms, spin-polarised): from 25 s (5×5×5 k-mesh, 5 steps) to 81 s (7×7×7 k-mesh, 9 steps) on 16 vCPUs (AMD EPYC), summing to 3.5 min.", "r²SCAN+U single point with band energies, 4 runs (14 atoms, 7×7×7 k-mesh, spin-polarised): from 25 s (bands at 67 k-points) to 49 s (bands at 487 k-points) on 16 vCPUs (AMD EPYC), summing to 2.2 min.", "Together these used 3.0 vCPU-hours."]}}